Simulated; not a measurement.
{"formula": "CsNO2", "space_group": "P3_121", "property": "point defect", "of": {"defect": "S on O's site"}, "method": {"name": "r²SCAN supercell at one k-point, searched from several starting structures in PBEsol, corrected for its size, and set against HSE06's band edges", "program": "VASP 6.6.1, with our DFT code for the band edges and the permittivity, and pydefect 0.10.1 for the correction"}, "notes": ["Charges from +2 to −4 were calculated, in a supercell of 48 atoms whose images lie 9.9 Å apart. There, at one mean-value k-point, away from Γ, VASP relaxed 23 defect structures with PBEsol, and then, with r²SCAN, the best at each charge that the defect held. A relaxation stops, often at its first step in the second functional, once it is predicted to gain under 4 meV more in the first or 8 meV in the second, and that gain is counted. One that runs out of steps may have up to 50 meV left. The size correction (after Kumagai and Oba) uses a static permittivity of 6.1 to 6.8 by axis.", "An electron that might trap itself beside it wasn't sought. Only the nearest neighbours are listed, so longer bonds may be left out.", "The remaining notes are on the crystal's structure and ground state.", "The gap in r²SCAN is typically 20 to 30% too narrow, by our tests."], "caution": "Some of these results are doubtful; see the notes after them.", "values": {"stable_charges": null, "transition_levels": null, "formation_energy_with_fermi_level_at_valence_band_top_eV": null, "formation_energy_with_fermi_level_in_mid_gap_eV": null}, "structure": {"cell": {"a": 5.934, "c": 7.889}, "sites": [["Cs", "3a", 0.303, 0, "1/3"], ["N", "3b", 0.3166, 0, "5/6"], ["O", "6c", 0.1087, 0.4847, 0.0524]], "relaxed_in": "r²SCAN", "starting_structure": "a calculated one from the Materials Project"}, "ground_state": {"method": "r²SCAN", "program": "our DFT code", "energy_above_hull_meV_per_atom": 0, "magnetic_order": "none"}, "notes_on_the_results": {"notes": ["The band edges are HSE06's, by our DFT code, 4.3 eV apart. Aligned by the mean electrostatic potential, HSE06's valence-band top lies 0.87 eV below r²SCAN's, and its conduction-band bottom 0.64 eV above r²SCAN's, whose gap is 2.79 eV with the supercell's settings. Unless it is said below, a deep level stays put while those edges move, so its depth changes by that edge's shift.", "The defect's levels aren't settled, since at a charge of +2 the whole cell rearranged. Started from the same rearrangement, the perfect supercell gains nothing that matters in PBEsol, so the rearrangement is the defect's own, and reaches too far for this cell.", "The study goes on without counting those runs of the defect, so none of the numbers below is settled. As the Fermi level rises through the gap, the defect's charge goes from +1 to 0, then −1. (+1/0) lies 0.70 eV above the valence-band top and 3.60 eV below the conduction-band bottom. (0/−1) lies 3.07 eV above the valence-band top and 1.22 eV below the conduction-band bottom.", "At a charge of 0, it has 1 N at 1.66 Å, where O had 1 N at 1.26 Å. At a charge of −1, with one unpaired electron and 86% of the atoms' spin on one N and one O, it has 1 N at 1.76 Å, where O had 1 N at 1.26 Å, and lies 0.5 Å off the site, and one N atom has moved 0.8 Å away from the defect's site. At a charge of +1, with one unpaired electron and 75% of the atoms' spin on one N, one O and one S, it has 1 N at 1.61 Å, where O had 1 N at 1.26 Å, and one N atom has moved 0.8 Å towards the defect's site.", "Formation energy, not settled: 7.38 eV with the Fermi level in mid-gap (6.68 eV at the valence-band top and 6.16 eV at the conduction-band bottom), with chemical potentials, counted from the elements at 0 K, of −6.66 eV for S and −1.40 eV for O, in equilibrium with solid CsNO₃, solid Cs₃NO₄ from the Materials Project and solid Cs₂SO₄ from the Materials Project. By these energies the crystal can't form from N₂ and O₂ at 1000 K and 1 bar (−1.03 eV for N and −1.10 eV for O), so the growth that needs the least of those gases is taken, whether or not it is the best.", "At a charge of −1 the defect can capture a hole from the valence-band top, which frees 3.07 eV. Its luminescence isn't settled, since its levels aren't, so these numbers are only for information. The atoms then move, by 7.6 amu^½ Å in mass-weighted distance, and give 1.02 eV to phonons, so the emission peaks at 2.06 eV. Of that relaxation, 0.47 eV is the correction for the cell's size, mostly for the ions' polarisation beyond it. The motion and its forces are only those within the cell. By the forces that set off that motion, the phonons' mean energy is 89 meV, and so the Huang–Rhys factor is 11. That makes the band 0.71 eV wide at half its height in the cold, and 0.73 eV at 300 K. The two states' parabolas cross 1.0 eV up, which is the classical barrier to capture without light. Any error in HSE06's gap passes into these energies.", "At a charge of +2 at least one starting structure didn't settle, or rearranged the whole cell, and is left out. Not every starting structure settled in the search for a distortion that traps a hole at a charge of 0, so a lower state at a charge of +1 may have been missed.", "These further numbers aren't settled. Another state at a charge of +2 isn't counted, since the whole cell rearranged. If it is counted, then by r²SCAN's own states, at +2, +1, 0, −1 and −2, (+2/0) lies 0.71 eV above the valence-band top. At a charge of +1 the search for a trapped hole found one that is bound by 1.40 eV, but its level reached the gap's other edge, where this method can't follow it. The distortion that traps the hole costs 1.39 eV, so that its light would peak at 1.51 eV."], "on_the_method": {"known_error": "This sort of defect wasn't checked systematically, but donors' levels deeper than 0.1 eV were 0.4 eV from measured ones on average, and anion vacancies' 0.6 eV; formation energies were 0.5 eV off for Schottky and Frenkel pairs, nearly all in halides, and a like calculation of neutral oxygen vacancies was 0.8 eV off."}}, "run_times": {"this_property": ["Our DFT code, r²SCAN single point (12 atoms, 36 k-points): 9 s on 4 vCPUs (Intel Xeon).", "Our DFT code, HSE06 single point with band energies (12 atoms, 36 k-points, bands at 3 k-points): 27 s on 16 vCPUs (AMD EPYC).", "Our DFT code, r²SCAN single point with band energies (12 atoms, 100 k-points, bands at 4 k-points): 20 s on 4 vCPUs (Intel Xeon).", "Our DFT code, r²SCAN DFPT Γ-point phonons, permittivity and Born charges with their ground state (12 atoms, 100 k-points, further k-points of its own for the field's response): 17 s on 16 vCPUs (AMD EPYC).", "pydefect, finite-size charge corrections, 31 runs: 1 to 3 s each on 4 vCPUs, summing to 75 s.", "Its runs, timed or not, include those on the perfect crystal, and any on an element, but not those behind its hull of competing phases."]}}